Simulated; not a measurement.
{"formula": "AgMnPdO4", "space_group": "Imma", "property": "relaxed structure and formation energy", "method": {"name": "r²SCAN+U (U = 1.7 eV on Mn)", "program": "dft", "known_error": "On oxides and halides with a U in our tests, it missed measured formation enthalpies by 0.03 eV per atom and volumes by 1% on average. Its competing phases and elements may have used any of our builds. Put on one zero, their energies agreed within 0.13 meV per atom in nine of ten, but about one magnetic run in fifty ended in another state."}, "notes": ["A learned potential took the relaxation's first steps, and DFT finished it. No distortion of lower symmetry was looked for, except any that an order of spins or orbitals brings, so the crystal may be unstable against one.", "The hull is built from a list of measured and predicted phases of these elements, in the same method. Most of those were relaxed by a learned potential and then loosely by DFT, which in a few left the potential's cell as it was.", "The energies of the metals with a U, and of O₂, F₂ and Cl₂, each have a shift that is fitted to measured formation enthalpies.", "A label such as O1 counts that element's sites, in the structure's order.", "The formation energy is relative to fcc Ag, Mn's fitted energy, fcc Pd (ferromagnetic in r²SCAN, unlike the real metal; the moments lower that metal by about 10 meV per Pd atom) and O₂'s fitted energy.", "Our list of phases has no other structure of this formula, so none was compared.", "In our tests on oxides, the gap in r²SCAN with a U missed measured ones by 0.5 eV on average, and was about as often too wide as too narrow.", "r²SCAN+U can choose the wrong magnetic order, or give one to a crystal that really has none."], "caution": "Some of these results are doubtful; see the notes after them.", "values": {"formation_energy_eV_per_atom": -1.018, "energy_above_hull_meV_per_atom": 63, "band_gap_eV": 0.41, "gap_is_direct": false, "least_direct_gap_eV": 0.85, "density_g_per_cm3": 6.52, "volume_Å3_per_atom": 12.13, "magnetic_order": "antiferromagnetic", "kind_of_order_is_decided_in_this_method": true, "net_moment_μB_per_formula_unit": 0.0, "dimensions_of_bonding": 3, "is_polar": false, "nearest_neighbours_Å": {"Mn–O": 1.97, "Pd–O": 2.03, "Ag–O": 2.21}, "neighbours": {"Ag": "4 O (2 at 2.21 and 2 at 2.22 Å) [AgO₄ tetrahedron, angles 97 to 113°]", "Mn": "6 O (4 at 1.97 and 2 at 2.22 Å) [MnO₆ octahedron, uneven bonds, angles 78 to 102°]", "Pd": "6 O (4 at 2.03 and 2 at 2.04 Å) [PdO₆ octahedron, angles 79 to 101°]", "O1": "2 Mn at 1.97 Å, 1 Pd at 2.04 Å and 1 Ag at 2.22 Å", "O2": "2 Pd at 2.03 Å, 1 Ag at 2.21 Å and 1 Mn at 2.22 Å"}, "shortest_distances_of_other_pairs_Å": {"Mn–Mn": 2.95, "Pd–Pd": 3.12, "Mn–Pd": 3.15, "Ag–Ag": 3.49, "Ag–Mn": 3.58, "Ag–Pd": 3.6}, "lowest_mixture_of_other_formulas": [{"formula": "AgMn4O8", "space_group": "I4/m", "share_of_atoms": 0.464, "formation_energy_eV_per_atom": -1.712, "structure_is_from": "OQMD"}, {"formula": "AgPdO2", "space_group": "P2/m", "share_of_atoms": 0.357, "formation_energy_eV_per_atom": -0.511, "structure_is_from": "the Materials Project"}, {"formula": "AgPd3O6", "space_group": "Cmmm", "share_of_atoms": 0.179, "formation_energy_eV_per_atom": -0.578, "structure_is_from": "OQMD"}], "energy_above_that_mixture_meV_per_atom": 63}, "structure": {"cell": {"a": 5.892, "b": 6.247, "c": 9.224}, "sites": [["Ag", "4e", 0, 0.25, 0.6482], ["Mn", "4c", 0.25, 0.25, 0.25], ["Pd", "4a", 0, 0, 0], ["O", "8h", 0, 0.0461, 0.219], ["O", "8i", 0.2189, 0.25, 0.0096]], "relaxed_in": "r²SCAN+U (U = 1.7 eV on Mn)", "before_relaxation": {"source": "a calculated one from the Alexandria database", "space_group": "Imma", "cell": {"a": 6.054, "b": 6.345, "c": 9.285}, "sites": [["Ag", "4e", 0, 0.25, 0.6448], ["Mn", "4c", 0.25, 0.25, 0.25], ["Pd", "4a", 0, 0, 0], ["O", "8h", 0, 0.0453, 0.2211], ["O", "8i", 0.2171, 0.25, 0.0089]]}}, "notes_on_the_results": {"notes": ["Through its 4 O, Ag shares corners with 6 Mn and 6 Pd. Through its 6 O, Mn shares edges with 2 Mn and 4 Pd, and corners with 6 Ag. Through its 6 O, Pd shares edges with 4 Mn and 2 Pd, and corners with 6 Ag.", "Occupations of the d shells' natural orbitals, out of 1 for each spin, with U = 1.7 eV on Mn: Mn, majority 1.00, 0.99 × 2, 0.98, 0.51 and minority 0.24, 0.15, 0.09, 0.06, 0.04.", "The electrons with a U may settle in several states, and this is the lowest that a search found in this cell.", "The band gap is indirect, from a point near k = (0.22, 0, 0.16) to the zone-boundary point k = (0, 0, 1). The least direct gap lies at a point near k = (0.44, 0.33, 0.11). Here k is in the reciprocal axes of the conventional cell."]}, "run_times": {"relaxation_and_ground_state": ["The learned potential PET-OMat, first guess at the structure, which DFT may not use (14 atoms): 13 s on 4 vCPUs (AMD EPYC).", "r²SCAN+U single point, 6 runs (14 atoms, spin-polarised): from 10 s (32 k-points, light settings) to 18 s (128 k-points, light settings) on 4 vCPUs (AMD EPYC), summing to 88 s.", "r²SCAN+U single point, 11 runs (spin-polarised): from 12 s (14 atoms, 5×5×5 k-mesh, light settings) to 46 s (56 atoms, 32 k-points, light settings) on 16 vCPUs (AMD EPYC), summing to 3.5 min.", "r²SCAN+U search for the lowest filling of the orbitals, 2 runs (14 atoms, 16 k-points, spin-polarised, light settings): 12 to 25 s each on 4 vCPUs (AMD EPYC).", "r²SCAN+U relaxation, 2 runs (14 atoms, spin-polarised): 25 s (240 k-points, 5 steps) and 31 s (5×5×5 k-mesh, 8 steps) on 16 vCPUs (AMD EPYC).", "r²SCAN+U single point with band energies, 2 runs (14 atoms, 240 k-points, spin-polarised): 18 s (bands at 68 k-points) and 34 s (bands at 241 k-points) on 16 vCPUs (AMD EPYC).", "Together these used 94 vCPU-minutes."]}}